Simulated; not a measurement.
{"formula": "Rb2Cu2USe4", "space_group": "C2/m", "property": "relaxed structure and formation energy", "method": {"name": "r²SCAN+rVV10", "program": "dft", "known_error": "On compounds of Pa to Cm in our tests, with or without rVV10, it missed over 50 measured formation enthalpies by 0.07 to 0.08 eV per atom and 147 volumes by 2.2% on average. Its competing phases and elements may have used any of our builds. Put on one zero, their energies agreed within 0.13 meV per atom in nine of ten, but about one magnetic run in fifty ended in another state."}, "notes": ["A learned potential took the relaxation's first steps, and DFT finished it. No distortion of lower symmetry was looked for, except any that an order of spins or orbitals brings, so the crystal may be unstable against one.", "The values with spin–orbit coupling rest on a further run, with no atom moved and the spins started along c. All the others leave it out. With Pa to Cm we haven't tested the coupling's effect on the formation energy against measurement, and it can differ much between functionals and between programs.", "The hull is built from a list of measured and predicted phases of these elements, in the same method. Most of those were relaxed by a learned potential and then loosely by DFT, which in a few left the potential's cell as it was.", "In our tests the cohesive energies of 22 transition metals missed by 0.4 eV per atom on average, and a compound carries its elements' errors in proportion.", "In our tests the cohesive energies of Th to Cm missed by up to 1 eV per atom.", "A label such as Se1 counts that element's sites, in the structure's order.", "The formation energy is relative to bcc Rb, fcc Cu, α-U and trigonal Se.", "Our list of phases has no other structure of this formula, so none was compared.", "A partly filled 5f shell has several states in r²SCAN, and a calculation can end in one that is up to 0.1 eV per atom above the lowest, with another gap and another ranking of the magnetic orders.", "The moments on uranium are the spins alone, without the orbital moment, which opposes the spin and is usually as large or larger. The real moments on uranium, and their order, may be quite different, or they may vanish.", "Uranium has no stable isotope, so this crystal is radioactive.", "Its gap is called direct or indirect in the zone of the magnetic cell, which is twice as large as the crystal's primitive cell and folds its bands. r²SCAN puts the filled 5f levels of uranium too high and the empty ones too low, so the real gap may be much wider than r²SCAN's.", "r²SCAN+rVV10 can choose the wrong magnetic order, or give one to a crystal that really has none."], "caution": "Some of these results are doubtful; see the notes after them.", "values": {"formation_energy_eV_per_atom": -1.172, "energy_above_hull_meV_per_atom": 0, "cohesive_energy_eV_per_atom": 4.14, "band_gap_eV": 0.52, "gap_is_direct": false, "least_direct_gap_eV": 0.61, "density_g_per_cm3": 6.08, "volume_Å3_per_atom": 25.86, "magnetic_order": "antiferromagnetic", "kind_of_order_is_decided_in_this_method": true, "net_moment_μB_per_formula_unit": 0.0, "formation_energy_with_spin_orbit_eV_per_atom": -1.168, "band_gap_with_spin_orbit_eV": 0.54, "dimensions_of_bonding": 3, "is_polar": false, "nearest_neighbours_Å": {"Cu–Se": 2.44, "U–Se": 2.82, "Rb–Se": 3.39}, "neighbours": {"Rb": "7 Se (2 at 3.39, 2 at 3.43 and 3 at 3.56 Å)", "Cu": "4 Se (1 at 2.44, 2 at 2.49 and 1 at 2.50 Å) and 2 Cu at 2.87 Å [CuSe₄ tetrahedron]", "U": "6 Se (2 at 2.82 and 4 at 2.87 Å) [USe₆ octahedron]", "Se1": "3 Cu (2 at 2.49 and 1 at 2.50 Å), 1 U at 2.82 Å and 3 Rb (2 at 3.39 and 1 at 3.56 Å)", "Se2": "1 Cu at 2.44 Å, 2 U at 2.87 Å and 4 Rb (2 at 3.43 and 2 at 3.56 Å)"}, "shortest_distances_of_other_pairs_Å": {"Cu–U": 3.42, "Rb–Cu": 3.76, "Rb–Rb": 3.84}, "lowest_mixture_of_other_formulas": [{"formula": "RbCuUSe3", "space_group": "Cmcm", "share_of_atoms": 0.444, "formation_energy_eV_per_atom": -1.324, "structure_is_from": "Alexandria"}, {"formula": "Rb3USe4", "space_group": "P2/c", "share_of_atoms": 0.296, "formation_energy_eV_per_atom": -1.481, "structure_is_from": "Alexandria"}, {"formula": "RbCu2Se2", "space_group": "I4/mmm", "share_of_atoms": 0.185, "formation_energy_eV_per_atom": -0.65, "structure_is_by_analogy": true}, {"formula": "Cu", "share_of_atoms": 0.074}], "energy_above_that_mixture_meV_per_atom": -25}, "structure": {"cell": {"a": 14.896, "b": 4.118, "c": 8.035, "beta": 109.19}, "sites": [["Rb", "4i", 0.136, 0, 0.5609], ["Cu", "4i", 0.3192, 0, 0.0137], ["U", "2a", 0, 0, 0], ["Se", "4i", 0.1988, 0, 0.1695], ["Se", "4i", 0.4783, 0, 0.2323]], "relaxed_in": "r²SCAN+rVV10", "before_relaxation": {"source": "a calculated one from the Alexandria database", "space_group": "C2/m", "cell": {"a": 15.087, "b": 4.149, "c": 8.164, "beta": 108.89}, "sites": [["Rb", "4i", 0.1368, 0, 0.5655], ["Cu", "4i", 0.3213, 0, 0.0137], ["U", "2a", 0, 0, 0], ["Se", "4i", 0.1975, 0, 0.1664], ["Se", "4i", 0.4797, 0, 0.2287]]}}, "notes_on_the_results": {"notes": ["Through its 4 Se, Cu shares edges with 2 Cu and 2 U, and corners with 2 Cu (Cu–Se–Cu 111°) and 1 U. Through its 6 Se, U shares edges with 4 Cu and 2 U, and corners with 2 Cu. That count leaves out Rb.", "The relaxed crystal is itself among the listed phases, one from Alexandria.", "Spin–orbit coupling changes the gap by at most a third, and on average narrows the direct gaps by under a third of the least one, so the bands are taken not to be inverted by it. Its band edges weren't searched for again with spin–orbit coupling, so its gap with that may be too wide."]}, "run_times": {"relaxation_and_ground_state": ["The learned potential PET-OMat, first guess at the structure, which DFT may not use (9 atoms): 10 s on 4 vCPUs (AMD EPYC).", "r²SCAN+rVV10 single point, 3 runs (9 atoms): from 12 s (80 k-points, light settings) to 35 s (80 k-points, spin-polarised, light settings) on 4 vCPUs (Intel Xeon), summing to 73 s.", "r²SCAN+rVV10 single point, 13 runs (spin-polarised): from 6 s (9 atoms, 96 k-points, light settings) to 3.8 min (36 atoms, 48 k-points, light settings) on 16 vCPUs, summing to 7.9 min.", "r²SCAN+rVV10 relaxation (9 atoms, 160 k-points, spin-polarised, 7 steps): 4.7 min on 16 vCPUs (Intel Xeon).", "r²SCAN+rVV10 single point with band energies, 3 runs (18 atoms, spin-polarised): from 13 s (24 k-points, bands at 12 k-points) to 66 s (100 k-points, bands at 98 k-points) on 16 vCPUs, summing to 2.1 min.", "r²SCAN+rVV10+SOC single point with band energies (18 atoms, 24 k-points, bands at 12 k-points): 88 s on 16 vCPUs (AMD EPYC).", "Together these used 4.4 vCPU-hours."]}}